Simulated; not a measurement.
{"formula": "C15H14CoN2O4", "space_group": "P-1", "property": "orbital make-up of the electronic states", "method": {"name": "r²SCAN+rVV10, with Löwdin's projections of the states", "program": "our DFT code", "known_error": "In our tests on 61 crystals, our DFT code and VASP agreed within 0.05 eV on a centre and 1 point on a share nine times in ten, but another choice of orbitals often changes a share by 10 to 60% of itself, and typically moves a centre by 0.1 eV, or by 0.3 for an early metal's d and 0.7 for a metal's p."}, "notes": ["Our DFT code projects the states on free atoms' orbitals, made orthogonal by Löwdin's method, and our own script averages over energy, so counts and shares are approximate.", "A shell's centre is the mean energy of the middle 80% of its filled states, over all its element's atoms, and its marks are the means around their 10% and 90% points. Its count includes its share of the bonds, so a formally empty shell has one too.", "Energies are from the valence-band top, and states are counted down to −12 eV. A shell may have gaps between its marks, so its centre is a mean and needn't be a level. Weight in a distant band can pull a mark far out, and the centre too.", "The shares of the highest filled and the lowest empty state are means over any states that are degenerate with them. Those within 0.3 eV can differ, since a flatter band nearby can outweigh that state.", "The rest of the states lies in shells that aren't named, such as most elements' outer s, or in no orbital, as between the atoms. Most metals' empty p shells aren't projected on, so their neighbours' counts and shares take in part of that weight.", "The remaining notes are on the crystal's structure and ground state.", "Without a U, the gap in r²SCAN+rVV10 of a compound with moments on an open d shell can be several times too narrow.", "r²SCAN+rVV10 can choose the wrong magnetic order, or give one to a crystal that really has none."], "caution": "Some of these results are doubtful; see the notes after them.", "structure": {"cell": {"a": 8.603, "b": 8.708, "c": 9.663, "alpha": 95.5, "beta": 103.76, "gamma": 102.51}, "sites": [["N", "2i", 0.1788, 0.1568, 0.3337], ["N", "2i", 0.1965, 0.8342, 0.0329], ["H", "2i", 0.0096, 0.3195, 0.6844], ["H", "2i", 0.051, 0.9508, 0.3826], ["H", "2i", 0.0655, 0.6234, 0.0759], ["H", "2i", 0.1486, 0.504, 0.5356], ["H", "2i", 0.1712, 0.2603, 0.6299], ["H", "2i", 0.2298, 0.4588, 0.925], ["H", "2i", 0.2645, 0.9418, 0.5983], ["H", "2i", 0.2651, 0.6155, 0.2965], ["H", "2i", 0.3257, 0.5595, 0.682], ["H", "2i", 0.3281, 0.3601, 0.2996], ["H", "2i", 0.3619, 0.3548, 0.8666], ["H", "2i", 0.3514, 0.0395, 0.0084], ["H", "2i", 0.4318, 0.9466, 0.7722], ["H", "2i", 0.442, 0.6262, 0.4861], ["Co", "2i", 0.014, 0.8409, 0.8458], ["C", "2i", 0.1192, 0.636, 0.7193], ["C", "2i", 0.1432, 0.3508, 0.6991], ["C", "2i", 0.1598, 0.2089, 0.9205], ["C", "2i", 0.1658, 0.0419, 0.4161], ["C", "2i", 0.178, 0.7178, 0.1134], ["C", "2i", 0.1915, 0.5129, 0.6533], ["C", "2i", 0.2313, 0.3519, 0.8566], ["C", "2i", 0.288, 0.0379, 0.537], ["C", "2i", 0.2937, 0.7142, 0.2392], ["C", "2i", 0.32, 0.2714, 0.3708], ["C", "2i", 0.337, 0.9491, 0.0768], ["C", "2i", 0.4335, 0.1595, 0.5793], ["C", "2i", 0.4385, 0.8365, 0.2875], ["C", "2i", 0.4481, 0.2771, 0.4907], ["C", "2i", 0.4589, 0.9555, 0.201], ["O", "2i", -0.0107, 0.5936, 0.76], ["O", "2i", 0.1058, 0.0759, 0.8402], ["O", "2i", 0.1613, 0.2326, 0.052], ["O", "2i", 0.1893, 0.7824, 0.7339]], "relaxed_in": "r²SCAN+rVV10", "starting_structure": "a measured one from the Crystallography Open Database"}, "values": {"filled_shells": {"N 2p": {"electrons_per_atom": 3.4, "centre_eV": -5.36, "lower_mark_eV": -9.6, "upper_mark_eV": -2.5}, "H 1s": {"electrons_per_atom": 0.7, "centre_eV": -6.48, "lower_mark_eV": -10.4, "upper_mark_eV": -3.9}, "Co 3d": {"electrons_per_atom": 7.2, "centre_eV": -1.82, "lower_mark_eV": -4.8, "upper_mark_eV": 0.0}, "C 2p": {"electrons_per_atom": 2.6, "centre_eV": -5.95, "lower_mark_eV": -9.7, "upper_mark_eV": -2.6}, "O 2p": {"electrons_per_atom": 4.7, "centre_eV": -4.36, "lower_mark_eV": -8.3, "upper_mark_eV": -1.8}}, "shares_within_0.3_eV_of_the_valence_band_top_percent": {"Co 3d": 80, "O 2p": 7, "C 2p": 6, "N 2p": 4, "H 1s": 1, "the rest": 3}, "shares_within_0.3_eV_of_the_conduction_band_bottom_percent": {"C 2p": 66, "N 2p": 25, "Co 3d": 5, "O 2p": 1, "the rest": 3}, "shares_of_the_highest_filled_state_percent": {"Co 3d": 91, "O 2p": 5, "C 2p": 2, "the rest": 1}, "shares_of_the_lowest_empty_state_percent": {"C 2p": 67, "N 2p": 26, "Co 3d": 2, "the rest": 4}}, "ground_state": {"method": "r²SCAN+rVV10", "program": "our DFT code", "energy_above_hull_meV_per_atom": 168, "magnetic_order": "antiferromagnetic"}, "notes_on_the_results": {"notes": ["What a shell has below the lowest energy that is counted, as in the 2s bands of N, O and F, is left out, so its count can be short. That limit may run through a band here, so the marks and centres of H 1s may depend on it."]}, "run_times": {"this_property": ["Our DFT code, r²SCAN+rVV10 single point with density of states (144 atoms, 3×3×3 k-mesh, 140-point k-mesh for the density of states, spin-polarised): 16 min on 16 vCPUs (AMD EPYC)."]}}